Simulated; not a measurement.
{"formula": "VMo2B2", "space_group": "P4/mbm", "property": "relaxed structure and formation energy", "method": {"name": "r²SCAN", "program": "dft", "known_error": "On alloys and other crystals with few anions or none in our tests, it missed measured formation enthalpies by 0.05 eV per atom and volumes by 1.5% on average. Its competing phases and elements may have used one too. Put on one zero, their energies agreed within 0.13 meV per atom in nine of ten, but about one magnetic run in fifty ended in another state."}, "notes": ["A learned potential took the relaxation's first steps, and DFT finished it. No distortion of lower symmetry was looked for, except any that an order of spins or orbitals brings, so the crystal may be unstable against one.", "The hull is built from a list of measured and predicted phases of these elements, in the same method. Most of those were relaxed by a learned potential and then loosely by DFT, which in a few left the potential's cell as it was.", "In our tests the cohesive energies of 22 transition metals missed by 0.4 eV per atom on average, and a compound carries its elements' errors in proportion.", "The states at the Fermi level are averaged over about 0.1 eV.", "The formation energy is relative to bcc V, bcc Mo and α-rhombohedral B.", "Our list of phases has no other structure of this formula, so none was compared."], "structure": {"cell": {"a": 5.877, "c": 3.122}, "sites": [["V", "2a", 0, 0, 0], ["Mo", "4h", 0.1783, 0.6783, 0.5], ["B", "4g", 0.3872, 0.8872, 0]], "relaxed_in": "r²SCAN", "before_relaxation": {"source": "a calculated one from the Open Quantum Materials Database", "space_group": "P4/mbm", "cell": {"a": 5.897, "c": 3.129}, "sites": [["V", "2a", 0, 0, 0], ["Mo", "4h", 0.1781, 0.6781, 0.5], ["B", "4g", 0.3871, 0.8871, 0]]}}, "values": {"formation_energy_eV_per_atom": -0.619, "energy_above_hull_meV_per_atom": 0, "cohesive_energy_eV_per_atom": 6.28, "band_gap_eV": 0.0, "states_at_fermi_level_per_eV_per_atom": 0.49, "unenhanced_sommerfeld_coefficient_mJ_per_K2_per_mol_of_atoms": 1.15, "density_g_per_cm3": 8.14, "volume_Å3_per_atom": 10.79, "magnetic_order": "none", "dimensions_of_bonding": 3, "is_polar": false, "nearest_neighbours_Å": {"B–B": 1.87, "Mo–B": 2.34, "V–B": 2.37}, "neighbours": {"V": "4 B at 2.37 Å, 8 Mo at 2.67 Å and 2 V at 3.12 Å", "Mo": "6 B (2 at 2.34 and 4 at 2.35 Å), 4 V at 2.67 Å and 7 Mo (1 at 2.96, 4 at 3.06 and 2 at 3.12 Å)", "B": "1 B at 1.87 Å, 6 Mo (2 at 2.34 and 4 at 2.35 Å) and 2 V at 2.37 Å"}, "lowest_mixture_of_other_formulas": [{"formula": "V3Mo3B4", "space_group": "Amm2", "share_of_atoms": 0.667, "formation_energy_eV_per_atom": -0.678, "structure_is_from": "Alexandria"}, {"formula": "MoB", "space_group": "I4_1/amd", "share_of_atoms": 0.267, "formation_energy_eV_per_atom": -0.525, "structure_is_from": "the Materials Project"}, {"formula": "Mo", "share_of_atoms": 0.067}], "energy_above_that_mixture_meV_per_atom": -27}, "notes_on_the_results": {"notes": ["The relaxed crystal is itself among the listed phases, one built by analogy with a form of Mo₂CrB₂.", "No lower state came from starting with parallel or opposed spins."]}, "run_times": {"relaxation_and_ground_state": ["The learned potential PET-OMat, first guess at the structure, which DFT may not use (10 atoms): 10 s on 4 vCPUs (AMD EPYC).", "r²SCAN single point, 11 runs: from 7 s (10 atoms, 300 k-points, light settings) to 21 s (20 atoms, 150 k-points, spin-polarised, light settings) on 4 vCPUs (AMD EPYC), summing to 2.3 min.", "r²SCAN single point, 2 runs (20 atoms, spin-polarised, light settings): 14 s (192 k-points) and 14 s (144 k-points) on 16 vCPUs (AMD EPYC).", "r²SCAN relaxation (10 atoms, 350 k-points, 5 steps): 14 s on 4 vCPUs (AMD EPYC).", "r²SCAN single point with band energies (10 atoms, 400 k-points, bands at 190 k-points): 12 s on 16 vCPUs (AMD EPYC).", "Together these used 21 vCPU-minutes."]}}